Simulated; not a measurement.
{"formula": "Zn2(AsO4)(OH)", "space_group": "P-1", "property": "effective masses", "method": {"name": "r²SCAN without spin–orbit coupling or phonons, as the bare bands' conductivity masses, averaged over each edge's carriers at 300 K", "program": "The DFT code and BoltzTraP2 26.3.1", "known_error": "We have no test on bands as narrow as its holes', whose masses depend strongly on the functional, and whose real carriers often hop as small polarons, while in our tests the electrons' masses of 12 semiconductors were 8% off HSE06's."}, "notes": ["A carrier's mass is the harmonic mean over directions.", "The distance to the next band is the least at one k-point, among the states within 0.1 eV of the edge.", "Coordinates of k are in the reciprocal axes of the conventional cell.", "The remaining notes are on the crystal's structure and ground state.", "The gap in r²SCAN is typically 20 to 30% too narrow, by our tests."], "values": {"electron_mass_mₑ": 0.37, "electron_masses_by_direction_mₑ": {"at 15° from [110]": 0.35, "at 16° from [1−10]": 0.36, "at 14° from [10−1]": 0.39}, "electron_density_of_states_mass_mₑ": 0.36, "effective_density_of_conduction_states_at_300_K_per_cm3": 5.5e+18, "conduction_bottom_at": "Γ", "distance_to_the_next_conduction_band_eV": 3.37, "hole_mass_mₑ": 3.5, "hole_masses_by_direction_mₑ": {"at 16° from [1−11]": 1.8, "at 10° from [011]": 4.1, "at 17° from the normal to the bc plane": 14}, "hole_density_of_states_mass_mₑ": 6.7, "effective_density_of_valence_states_at_300_K_per_cm3": 4.3e+20, "valence_top_at": "near k = (−0.28, 0.07, 0.39)", "distance_to_the_next_valence_band_eV": 0.11}, "structure": {"cell": {"a": 5.623, "b": 5.815, "c": 6.728, "alpha": 76.57, "beta": 75.97, "gamma": 87.93}, "sites": [["Zn", "2i", 0.0217, 0.2339, 0.3127], ["Zn", "2i", 0.3929, 0.7499, 0.9996], ["H", "2i", 0.4261, 0.4046, 0.3121], ["As", "2i", 0.1687, 0.2539, 0.7748], ["O", "2i", 0.045, 0.7523, 0.996], ["O", "2i", 0.0553, 0.1115, 0.6242], ["O", "2i", 0.2384, 0.5349, 0.6414], ["O", "2i", 0.3526, 0.3906, 0.1983], ["O", "2i", 0.4231, 0.1171, 0.8332]], "relaxed_in": "r²SCAN", "starting_structure": "a measured one from the Crystallography Open Database"}, "ground_state": {"method": "r²SCAN", "program": "dft", "energy_above_hull_meV_per_atom": 0, "magnetic_order": "none"}, "run_times": {"this_property": ["r²SCAN single point with band energies, 5 runs (18 atoms, 48 k-points): from 8 s (bands at 320 k-points) to 12 s (bands at 265 k-points) on 16 vCPUs (AMD EPYC), summing to 51 s.", "r²SCAN single point with band energies (18 atoms, 48 k-points, bands at 1 k-point): 13 s on 4 vCPUs (AMD EPYC).", "BoltzTraP2, band interpolation and Boltzmann transport (18 atoms, 6 bands, 655 irreducible k-points): 15 s on 4 vCPUs (AMD EPYC).", "Together these used 15 vCPU-minutes."]}}